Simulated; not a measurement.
{"formula": "VCrFeAl", "space_group": "F-43m", "property": "Bader charges", "method": {"name": "r²SCAN, with Bader's analysis of the density", "program": "our DFT code", "known_error": "In our tests on over 100 crystals, our DFT code's and VASP's mean charges of an element differed by 0.01 e in the median, and by about 0.3 e at most, in perchlorates, where our DFT code's match a calculation with all the electrons."}, "notes": ["A Bader charge is not an oxidation state: in a salt it's usually smaller, and in an alloy it also counts how the atoms share the space.", "Our own script averages the atoms' charges, and gives any maximum of the density on a bond between two like atoms of a non-metal or metalloid to those atoms.", "Electrons between the atoms, as in an electride, count as an atom's unless the density has a maximum there.", "The remaining notes are on the crystal's structure and ground state.", "r²SCAN puts the magnetic metals Cr, Fe and Co too low in energy beside many of their compounds, so one that has been made can seem unstable, most of all where that element is among its competing phases.", "r²SCAN can give a metal moments that are too large, or that the real one lacks, and can choose the wrong order."], "values": {"mean_charges_e": {"V": 0.74, "Cr": -0.35, "Fe": -1.62, "Al": 1.24}, "mean_basin_volumes_Å3": {"V": 10.6, "Cr": 13.9, "Fe": 17.3, "Al": 8.0}}, "structure": {"cell": {"a": 5.84}, "sites": [["V", "4a", 0, 0, 0], ["Cr", "4c", 0.25, 0.25, 0.25], ["Fe", "4d", 0.75, 0.75, 0.75], ["Al", "4b", 0.5, 0.5, 0.5]], "relaxed_in": "r²SCAN", "starting_structure": "a calculated one from the Open Quantum Materials Database"}, "ground_state": {"method": "r²SCAN", "program": "our DFT code", "energy_above_hull_meV_per_atom": 58, "magnetic_order": "ferrimagnetic"}, "run_times": {"this_property": ["Our DFT code, r²SCAN single point with Bader charges (4 atoms, 16×16×16 k-mesh, spin-polarised): 71 s on 4 vCPUs (Intel Xeon)."]}}